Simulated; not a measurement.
{"formula": "C14H12Ag2N8S2", "space_group": "Aea2", "property": "spin–orbit splittings at the band edges", "method": {"name": "r²SCAN with spin–orbit coupling", "program": "dft", "known_error": "In our tests on 11 semiconductors with no atom heavier than tellurium, r²SCAN's split-off energies were typically 5% under the measured ones (in Carrier and Wei, arXiv:cond-mat/0403409), while its gaps are usually too narrow, and its spin splittings have had only one test against measurement (Sakano et al., arXiv:1205.3005)."}, "notes": ["The bands, and so the gap, were made self-consistent with spin–orbit coupling, with no atom moved.", "Coordinates of k are in the reciprocal axes of the conventional cell.", "The remaining notes are on the crystal's structure and ground state.", "r²SCAN+rVV10 puts Cu's and Ag's filled d levels too high, so such a compound's gap is typically 0.6 to 1.1 eV too narrow, and can close."], "structure": {"cell": {"a": 12.312, "b": 21.128, "c": 6.595}, "sites": [["Ag", "8b", 0.2194, 0.2375, -0.0183], ["C", "8b", 0.0303, 0.2167, 0.3424], ["C", "8b", 0.0992, 0.4238, 0.6109], ["C", "8b", 0.1241, 0.3623, 0.553], ["C", "8b", 0.1347, 0.496, 0.1491], ["C", "8b", 0.1598, 0.059, 0.7381], ["C", "8b", 0.1953, 0.3853, 0.078], ["C", "8b", 0.2208, 0.4485, 0.1238], ["N", "8b", 0.0396, 0.4782, 0.0889], ["N", "8b", 0.0504, 0.2548, 0.8632], ["N", "8b", 0.1759, 0.4669, 0.6461], ["N", "8b", 0.2277, 0.3428, 0.5415], ["H", "8b", 0.0153, 0.4383, 0.631], ["H", "8b", 0.0614, 0.3282, 0.5173], ["H", "8b", 0.1096, 0.0952, 0.6666], ["H", "8b", 0.1115, 0.3696, 0.0712], ["H", "8b", 0.1421, 0.059, 0.9008], ["H", "8b", 0.2457, 0.0695, 0.7204], ["S", "8b", 0.1403, 0.1741, 0.3028]], "relaxed_in": "r²SCAN+rVV10", "starting_structure": "a measured one from the Crystallography Open Database"}, "values": {"r²SCAN_gap_without_the_coupling_eV": 1.65, "r²SCAN_gap_with_the_coupling_eV": 1.64, "valence_top_at": "near k = (0.08, 0.83, 0)", "conduction_bottom_at": "zone-boundary point k = (0, 1, 0)", "valence_spin_splitting_meV": 16, "valence_spin_splitting_coefficient_α_eV_Å": 0.19, "conduction_spin_splitting_meV": 0, "conduction_spin_splitting_coefficient_α_eV_Å": "under 0.05"}, "ground_state": {"method": "r²SCAN+rVV10", "program": "dft", "energy_above_hull_meV_per_atom": 279, "magnetic_order": "none"}, "notes_on_the_results": {"notes": ["Without the coupling, neither edge is a threefold level that lies clear of the other bands, so no split-off energy is given.", "Spins at the valence edge: the band's two branches lie 16 meV apart. The edge lies 0.065 Å⁻¹ from the zone-boundary point k = (0, 1, 0), where time reversal makes them meet, and 4.3 meV higher than the band there. Near that point they part by 2αk, with a linear coefficient α of 0.19 eV Å along [1 0 0] and next to nothing across it. The edge's offset is partly in a direction with less splitting, and parts the levels only as 0.043 Å⁻¹ would at the largest α. The spins keep mostly to one axis, along [0 1 0]. Their component along it makes up 100% of their squared length, with each direction of k weighted by its splitting squared. Rashba's pattern makes up 50% of the spins' squared length, with the same weights.", "Spins at the conduction edge: the band's two branches lie within 1 meV of each other. Near the zone-boundary point k = (0, 1, 0) they have no splitting that is linear in k, or one with a coefficient under 0.05 eV Å.", "The remaining notes are on the crystal's structure and ground state.", "Its volume ends 8% smaller and its cell's c ends 6% shorter than in the measured structure from which it began."]}, "run_times": {"this_property": ["r²SCAN single point, 2 runs (76 atoms): 12 s (12 k-points) and 24 s (48 k-points) on 16 vCPUs (AMD EPYC).", "r²SCAN single point with band energies, 2 runs (76 atoms, 12 k-points): 19 s (bands at 9 k-points) and 30 s (bands at 35 k-points) on 16 vCPUs (AMD EPYC).", "r²SCAN+SOC single point with band energies (76 atoms, 12 k-points, with a search for the band edges over many further k-points): 4.1 min on 16 vCPUs (AMD EPYC).", "Together these used 88 vCPU-minutes."]}}